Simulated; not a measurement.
{"formula": "FrAgF4", "space_group": "Immm", "property": "refractive index and optical absorption", "method": {"name": "r²SCAN by independent particles, moved to HSE06's gap, without excitons, local fields, phonons or spin–orbit coupling", "program": "dft", "known_error": "In our tests on 54 crystals with direct gaps over 1.2 eV, it missed the refractive index measured below the gap by 3% on average, while Abbe numbers were about a quarter too high, and absorption near the edge was often only half the measured."}, "notes": ["If this gap lies between the filled and the empty d levels of Ag, excitations within that shell can absorb light far below it.", "The onsets share the error of HSE06's gap. In our one test on a compound with trivalent Cu, Ag or Au, the mixed-valent AgO, HSE06's gap was a few tenths of an eV narrower than the measured one, though it often overstates other metals' gaps between d levels.", "Coordinates of k are in the reciprocal axes of the conventional cell.", "The remaining notes are on the crystal's structure and ground state.", "Nearly all the compounds of Fr from which the hull is built are copies of like elements' compounds, so a missing competing phase is likelier than usual.", "In our tests on oxides and fluorides of Cu or Ag that is beyond divalent, the gap in r²SCAN was typically 45 to 65% narrower than HSE06's, which may itself be too wide."], "caution": "Some of these results are doubtful; see the notes after them.", "structure": {"cell": {"a": 5.345, "b": 6.514, "c": 13.103}, "sites": [["Fr", "4i", 0, 0, 0.2162], ["Ag", "2b", 0, 0.5, 0.5], ["Ag", "2d", 0.5, 0, 0.5], ["F", "4g", 0, 0.2056, 0], ["F", "4j", 0.5, 0, 0.353], ["F", "8l", 0, 0.2948, 0.3944]], "relaxed_in": "r²SCAN", "starting_structure": "a guess, made by putting other elements into another crystal's structure, with its cell estimated from like compounds, by learned potentials and a fit to DFT's volumes"}, "values": {"refractive_index_at_long_wavelengths": 1.71, "electronic_permittivity": 2.93, "refractive_index_at_589_nm": 1.75, "refractive_index_at_589_nm_by_polarisation": {"along a": 1.51, "along b": 1.86, "along c": 1.86}, "birefringence_at_long_wavelengths": 0.305, "birefringence_at_589_nm": 0.35, "abbe_number": 23, "onset_of_direct_absorption_at_1_per_μm_eV": 3.98, "onset_above_band_gap_eV": 0.25, "onset_of_direct_absorption_at_10_per_μm_eV": 4.21, "direct_absorption_at_589_nm_per_μm": 0, "efficiency_of_an_ideal_solar_cell_0.5_μm_thick_by_direct_absorption_percent": 0.0}, "ground_state": {"method": "r²SCAN", "program": "dft", "energy_above_hull_meV_per_atom": 8, "magnetic_order": "none"}, "notes_on_the_results": {"notes": ["Every transition is moved up by 1.60 eV, which makes the least direct gap 3.90 eV, as in HSE06. The band gap in HSE06 is 3.73 eV, and without phonons nothing is absorbed between the two.", "The transition across r²SCAN's least direct gap, at the zone-boundary point k = (0, 0, 1), is forbidden or nearly so: its Kane energy 2|p|²/m is under 0.01 eV. The first transition at that point whose mean Kane energy is 1 eV or more lies 1.85 eV higher.", "The polarisations' onsets lie close together: their spread, from where one reaches 1 per μm to where all do, is 0.06 eV.", "Up to 11 eV, the mean ε₂, smoothed by 0.1 eV, has peaks of 0.74 at 4.3 eV, 2.5 at 5.2 eV and 8.1 at 6.2 eV.", "Spin–orbit coupling, which is left out, narrows the least direct gap by 0.24 eV, and may move the onsets by as much.", "In hindsight, the test on AgO probably shows no error of HSE06's.", "The remaining notes are on the crystal's structure and ground state.", "The crystal lies 8 meV per atom above another structure of this formula, one built by analogy with a form of LiAgF₄, in space group C2/c."]}, "run_times": {"this_property": ["HSE06 single point with band energies (12 atoms, 48 k-points, bands at 2 k-points): 32 s on 16 vCPUs (Intel Xeon).", "r²SCAN single point with independent-particle optics, 2 runs (12 atoms, 96 k-points): 30 s (1 k-point for the optics, 20 empty bands) and 5.0 min (45 empty bands, k·p interpolation between the k-points) on 4 vCPUs (Intel Xeon).", "Together these used 30 vCPU-minutes."]}}